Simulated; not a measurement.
{"formula": "CeMgSn", "space_group": "Pnma", "property": "Mössbauer parameters", "of": {"nucleus": "119Sn"}, "method": {"name": "r²SCAN", "program": "dft", "known_error": "In our tests its isomer shifts missed 27 measured ones by 0.12 mm/s on average, and its splittings were typically a quarter off, and too large for tin(II)."}, "notes": ["The parameters are for atoms at rest. Velocities are for the γ ray of 23.87 keV. The splitting has the sign of eQVzz, for the excited level's tabulated quadrupole moment Q of −132 mb (Stone, IAEA, INDC(NDS)-0833, 2021).", "The hyperfine field rests on the calculated magnetic order, leaves out its orbital and dipolar parts, and isn't given as a value. At Sb in Pd₂MnSb it was 15% too large (Phys. Rev. C 13, OSTI 7362589).", "The isomer shift is against CaSnO₃ or SnO₂, from the density at the nucleus by a straight line that is fitted to the measured shifts of 27 sites. How well it ranks similar crystals hasn't been tested.", "Spin–orbit coupling is left out, which can move the gradients at and beside Ce and Sn. In our tests it moved some heavy elements' by next to nothing, and Bi's in Bi₂Se₃ by over half.", "The gradients are those of the magnetic state, whose order, uneven filling of the orbitals or slight distortion can give a site a gradient or an asymmetry that the structure's symmetry forbids.", "The remaining notes are on the crystal's structure and ground state.", "r²SCAN leaves the 4f electron of trivalent Ce at the Fermi level, which can make an insulator a metal. A partly filled 4f shell has several states in r²SCAN, and a calculation can end in one that is up to 0.1 eV per atom above the lowest.", "r²SCAN can give a metal moments that are too large, or that the real one lacks, and can choose the wrong order."], "caution": "The crystal's structure or ground state is in some doubt; see the notes after the results.", "structure": {"cell": {"a": 7.879, "b": 4.646, "c": 9.079}, "sites": [["Ce", "4c", 0.0189, 0.25, 0.1769], ["Mg", "4c", 0.1529, 0.25, 0.5647], ["Sn", "4c", 0.2766, 0.25, 0.8812]], "relaxed_in": "r²SCAN", "starting_structure": "a calculated one from the Materials Project"}, "values": {"sites": {"Sn": {"isomer_shift_mm_per_s": 1.8, "quadrupole_splitting_mm_per_s": -0.98, "Vzz_1e21_V_per_m2": 11.8, "asymmetry": 0.15, "Vzz_axis": "at 54° to its shortest bond (to Mg)", "contact_hyperfine_field_T": null}}}, "ground_state": {"method": "r²SCAN", "program": "dft", "energy_above_hull_meV_per_atom": 7, "magnetic_order": "ferromagnetic", "kind_of_order_is_decided_in_this_method": false}, "notes_on_the_results": {"notes": ["At Sn the calculation gives a contact hyperfine field of −5.9 T, counted as positive along the crystal's net spin moment.", "By Löwdin's projections, Sn's valence shell holds 1.49 s and 3.69 p electrons, of which the p orbital along the axis of Vzz holds 1.22 electrons, and the two across it 1.24 each on average. These counts move charge from anions to cations, so they compare only between sites with like neighbours, and to about 0.03 electron. In our tests an imbalance of under 0.2 electron followed the gradient poorly. In a few test crystals an s electron was worth about +3.6 mm/s of shift, and a p electron −0.4.", "The remaining notes are on the crystal's structure and ground state.", "The crystal lies 7 meV per atom above another structure of this formula, one from the Materials Project in space group Pnma, which starts out like this one and relaxes to a lower minimum.", "The lower structure of this formula is probably the crystal itself, calculated on other k-points, so the energy above the hull may be only their error."]}, "run_times": {"this_property": ["r²SCAN single point with electric field gradients, 2 runs (12 atoms, spin-polarised): 3.7 min (280 k-points) and 11 min (588 k-points) on 16 vCPUs (AMD EPYC).", "r²SCAN single point (12 atoms, 280 k-points, spin-polarised): 6.1 min on 16 vCPUs (AMD EPYC).", "Together these used 5.6 vCPU-hours."]}}